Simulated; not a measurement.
{"formula": "Pt(NH3)2(OH)2Cl2", "space_group": "P2_1/m", "property": "electric field gradients and quadrupole couplings", "method": {"name": "r²SCAN+rVV10", "program": "dft", "known_error": "In our tests on 74 crystals, 83 quadrupole couplings of various elements lay typically 10% from the measured ones, and within 25% four times in five, though small ones can be far off."}, "notes": ["The gradients are for atoms at rest. Vzz is the tensor's principal value of largest size. A coupling is the size of eQVzz/h, for the isotope's tabulated quadrupole moment Q (Stone, IAEA, INDC(NDS)-0833, 2021). A site's number counts its element's sites in the structure's order.", "Spin–orbit coupling is left out, which can move the gradients at and beside Pt. In our tests it moved some heavy elements' by next to nothing, and Bi's in Bi₂Se₃ by over half.", "Our tests had no ²H, and no ¹⁴N in a molecule. Where water or a CH₃, NH₃ or NH₄ group turns, a measured coupling is an average, and can be far smaller.", "The remaining notes are on the crystal's structure and ground state.", "In a crystal of molecules, the gap in r²SCAN+rVV10 was typically 35 to 45% narrower than by G₀W₀ in our tests."], "caution": "Some of these results are doubtful; see the notes after them.", "values": {"sites": {"N": {"Vzz_1e21_V_per_m2": 0.97, "asymmetry": 0.93, "isotope": "14N", "quadrupole_coupling_size_MHz": 0.48, "highest_NQR_line_MHz": 0.471}, "H1": {"Vzz_1e21_V_per_m2": 3.9, "asymmetry": 0.11, "isotope": "2H", "quadrupole_coupling_size_MHz": 0.27, "highest_NQR_line_MHz": 0.21}, "H2": {"Vzz_1e21_V_per_m2": 3.92, "asymmetry": 0.12, "isotope": "2H", "quadrupole_coupling_size_MHz": 0.271, "highest_NQR_line_MHz": 0.211}, "H3": {"Vzz_1e21_V_per_m2": 2.92, "asymmetry": 0.04, "isotope": "2H", "quadrupole_coupling_size_MHz": 0.202, "highest_NQR_line_MHz": 0.153}, "H4": {"Vzz_1e21_V_per_m2": 2.71, "asymmetry": 0.03, "isotope": "2H", "quadrupole_coupling_size_MHz": 0.187, "highest_NQR_line_MHz": 0.142}, "H5": {"Vzz_1e21_V_per_m2": 3.33, "asymmetry": 0.01, "isotope": "2H", "quadrupole_coupling_size_MHz": 0.23, "highest_NQR_line_MHz": 0.173}, "Pt": {"Vzz_1e21_V_per_m2": null}, "O1": {"Vzz_1e21_V_per_m2": -14.9, "asymmetry": 0.66, "isotope": "17O", "quadrupole_coupling_size_MHz": 9.23, "highest_NQR_line_MHz": 2.58}, "O2": {"Vzz_1e21_V_per_m2": -15.2, "asymmetry": 0.61, "isotope": "17O", "quadrupole_coupling_size_MHz": 9.44, "highest_NQR_line_MHz": 2.66}, "Cl1": {"Vzz_1e21_V_per_m2": 22.4, "asymmetry": 0.12, "Vzz_axis": "towards a neighbouring Pt", "isotope": "35Cl", "quadrupole_coupling_size_MHz": 44.3, "highest_NQR_line_MHz": 22.2}, "Cl2": {"Vzz_1e21_V_per_m2": 22.8, "asymmetry": 0.06, "Vzz_axis": "towards a neighbouring Pt", "isotope": "35Cl", "quadrupole_coupling_size_MHz": 45.0, "highest_NQR_line_MHz": 22.5}}}, "structure": {"cell": {"a": 6.379, "b": 7.395, "c": 6.565, "beta": 89.34}, "sites": [["N", "4f", 0.2018, 0.0259, 0.2636], ["H", "2e", 0.1818, 0.25, 0.7018], ["H", "2e", 0.8295, 0.25, 0.1045], ["H", "4f", 0.1123, 0.0739, 0.1459], ["H", "4f", 0.146, 0.0817, 0.3981], ["H", "4f", 0.3515, 0.0712, 0.2423], ["Pt", "2e", 0.7961, 0.25, 0.7333], ["O", "2e", 0.0763, 0.25, 0.5958], ["O", "2e", 0.9404, 0.25, 0.0013], ["Cl", "2e", 0.4694, 0.25, 0.8966], ["Cl", "2e", 0.6483, 0.25, 0.4088]], "relaxed_in": "r²SCAN+rVV10", "starting_structure": "a calculated one from the Open Quantum Materials Database"}, "ground_state": {"method": "r²SCAN+rVV10", "program": "dft", "energy_above_hull_meV_per_atom": 73, "magnetic_order": "none"}, "notes_on_the_results": {"notes": ["In 10²¹ V/m², Vzz comes out as −22.5 (asymmetry 0.03) at Pt. That isn't given as a value, since it's what is left of large parts that cancel, on which our codes have disagreed.", "By Löwdin's projections, Cl1's p orbital along the axis of Vzz holds 1.59 electrons, and the two across it 1.95 each on average; Cl2's p orbital along the axis of Vzz holds 1.58 electrons, and the two across it 1.96 each on average. These counts move charge from anions to cations, so they compare only between sites with like neighbours, and to about 0.03 electron. In our tests such counts followed large changes of a gradient, but not always those of about 10%.", "Where the asymmetry is near 1, Vzz's sign and axis say little."]}, "run_times": {"this_property": ["r²SCAN+rVV10 single point with electric field gradients (30 atoms, 128 k-points): 8 s on 16 vCPUs (AMD EPYC).", "r²SCAN+rVV10 single point (30 atoms, 128 k-points): 14 s on 16 vCPUs (AMD EPYC).", "Together these used 5.9 vCPU-minutes."]}}